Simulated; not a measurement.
{"formula": "Ba3Sc2HfO9", "space_group": "P-3m1", "property": "surface energy and work function", "of": {"face": "(1 0 -1 0)", "terminations": ["2 O, with BaScO at 0.86 Å, 2 O at 1.71 Å and BaHfO at 2.56 Å beneath it as cut", "BaScO, with 2 O at 0.86 Å and BaHfO at 1.70 Å beneath it as cut"]}, "method": {"name": "r²SCAN on a slab", "program": "dft", "known_error": "In our r²SCAN tests on four faces of Fe and Ni, work functions were 0.25 to 1.0 eV too low, and Fe's mean surface energy matched measurement; other magnets' are untested."}, "notes": ["The slab was started in the crystal's magnetic order, and no other was tried at the face.", "The surface stress is rough: in our test on one face of a metal, it went from 0.8 to 1.9 N/m with the mesh and the thickness.", "The moments are sizes, for each element's outermost atoms, however deep those lie. Each is within a sphere whose radius is about 0.4 of its atom's shortest bond, so a change in that bond at the face changes the value by that alone.", "The cut breaks 23.3 Ba–O (2.94 to 2.98 Å) and 9.3 Sc–O (2.09 to 2.11 Å) bonds per nm², for the two new faces together.", "The slab's two sides differ, so its energy and stress are their means, and any pair of numbers is in the order of the terminations.", "The slab is bare and stoichiometric. A learned potential (PET-OMat) chose its cut and starting positions, from which r²SCAN relaxed it, with its middle held. A reconstruction may have been missed, and no other thickness was tried.", "The values leave out spin–orbit coupling.", "The remaining notes are on the crystal's structure and ground state.", "r²SCAN can give a metal moments that are too large, or that the real one lacks, and can choose the wrong order."], "caution": "Some of these results are doubtful; see the notes after them.", "values": {"mean_surface_energy_J_per_m2": 0.95, "work_function_eV": null, "mean_tensile_surface_stress_averaged_over_directions_N_per_m": 0.2, "outer_atoms_move_out_from_slab_middle_A": [{"O": 0.59}, {"O": -0.16, "Ba": -0.27, "Sc": -0.22}], "moment_within_spheres_of_topmost_atoms_μB": [{"O": 0.32}, {"O": 0.0}], "their_moment_within_spheres_in_the_crystal_μB": [{"O": 0.35}, {"O": 0.17}]}, "structure": {"cell": {"a": 5.908, "c": 7.255}, "sites": [["Ba", "1a", 0, 0, 0], ["Ba", "2d", "1/3", "2/3", 0.33], ["Sc", "2d", "1/3", "2/3", 0.8291], ["Hf", "1b", 0, 0, 0.5], ["O", "3e", 0.5, 0, 0], ["O", "6i", 0.1654, 0.8346, 0.6656]], "relaxed_in": "r²SCAN", "starting_structure": "a calculated one from the Alexandria database", "slab": {"atoms": 30, "thickness_A": 10.2, "surface_cell": {"a": 5.91, "b": 7.25, "gamma": 90.0}}}, "ground_state": {"method": "r²SCAN", "program": "dft", "energy_above_hull_meV_per_atom": 65, "magnetic_order": "ferromagnetic"}, "notes_on_the_results": {"notes": ["The crystal has next to no gap, but the slab has one of 0.47 eV, and its Fermi level is taken at the middle of that. So its levels are unreliable, and aren't given as values.", "By its gap, even the slab's middle seems to have lost the crystal's carriers. So the surface energy and stress may depend on the slab's thickness, and needn't be a thick crystal's.", "Relaxing forms new O–O bonds of 1.34 Å.", "It moves O atoms by up to 1.0 Å, so the values are of a face that has rearranged, and may no longer end as it was cut.", "Another cut of this face gives 1.01 J/m², as the mean of its two sides.", "The remaining notes are on the crystal's structure and ground state.", "The ground state's Fermi level lies about 0.4 eV below a gap of about 4.3 eV, with 2 holes between them for every 15 atoms. The crystal's carriers and moments are those of holes in its anions' p bands. A functional without exact exchange spreads such holes too far, and so can a hybrid on the same symmetric structure. A real crystal would probably trap them, on single anions or in bonds between two, and not be a magnetic metal."]}, "run_times": {"this_property": ["The learned potential PET-OMat, first guess at the structure, which DFT may not use (15 atoms): 7 s on 4 vCPUs (Intel Xeon).", "The learned potential PET-OMat, screening and relaxations of candidate slabs, 3 runs (at most 96 atoms): from 98 s (1 face) to 5.5 min (13 faces) on 16 vCPUs (AMD EPYC), summing to 8.9 min.", "r²SCAN relaxation in a fixed cell, 5 runs (spin-polarised, cell with vacuum): from 60 s (30 atoms, 49 k-points, 7 steps) to 6.9 min (60 atoms, 20 k-points, 8 steps) on 16 vCPUs, summing to 18 min.", "r²SCAN single point, 10 runs (spin-polarised): from 31 s (30 atoms, 100 k-points, cell with vacuum) to 8.4 min (60 atoms, 40 k-points, cell with vacuum) on 16 vCPUs, summing to 35 min.", "r²SCAN single point with band energies, 2 runs (spin-polarised, cell with vacuum): 4.0 min (30 atoms, 80 k-points, bands at 22 k-points) and 7.1 min (60 atoms, 48 k-points, bands at 17 k-points) on 16 vCPUs (Intel Xeon).", "Together these used 19 vCPU-hours.", "These runs were for 5 cuts of its faces together."]}}